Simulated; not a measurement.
{"formula": "BaSrAl4O8", "space_group": "Imm2", "property": "second-order optical susceptibility", "method": {"name": "r²SCAN perturbation theory to third order, for the electrons at low frequency with the ions held", "program": "The DFT code, with our own scripts for the figures over directions", "known_error": "In our tests on 17 crystals with gaps over 1.5 eV in r²SCAN, a main entry was typically 15% from the one measured with infrared light and at worst 3 times it, in NaNO₂, and small entries were far rougher."}, "notes": ["The response has local fields but no excitons, and keeps r²SCAN's own gap, which is about 5.2 eV on its k-mesh, though a mesh can miss the band edges.", "d is half of χ⁽²⁾, in Voigt's notation with x, y and z along a, b and c. Symmetry, and Kleinman's at low frequency, gives the entries that aren't listed, and all change sign in the inverted crystal.", "A powder's d is Kurtz and Perry's root mean square over orientations, which ignores phase matching. The largest d is a size, without its sign.", "Miller's ratio is the powder's d over the cube of the mean linear susceptibility.", "The remaining notes are on the crystal's structure and ground state.", "The gap in r²SCAN is typically 20 to 30% too narrow, by our tests."], "structure": {"cell": {"a": 8.35, "b": 9.113, "c": 5.086}, "sites": [["Ba", "2a", 0, 0, 0], ["Sr", "2b", 0, 0.5, 0.45], ["Al", "8e", 0.203, 0.3329, 0.9679], ["O", "4c", 0.2134, 0, 0.5761], ["O", "4d", 0, 0.3289, 0.052], ["O", "8e", 0.217, 0.3227, 0.623]], "relaxed_in": "r²SCAN", "starting_structure": "a calculated one, made by putting other elements into a structure from the Materials Project or the Crystallography Open Database and relaxing it with the learned potential PET-OMat"}, "values": {"powder_d_pm_per_V": 0.52, "largest_d_with_pump_and_harmonic_polarised_alike_pm_per_V": 0.7, "light_polarised_for_that_d": "along c", "d_pm_per_V": {"d33": -0.7, "d32": 0.6, "d31": 0.45}, "refractive_indices_for_light_polarised": {"along a": 1.692, "along b": 1.704, "along c": 1.687}, "miller_ratio_pm_per_V": 0.079}, "ground_state": {"method": "r²SCAN", "program": "dft", "energy_above_hull_meV_per_atom": 0, "magnetic_order": "none"}, "run_times": {"this_property": ["r²SCAN DFPT Raman tensors and χ⁽²⁾ with their ground state (14 atoms, 3×3×3 k-mesh, 5×5×5 k-mesh for the density and further k-points of its own for the field's response): 32 s on 16 vCPUs (AMD EPYC)."]}}